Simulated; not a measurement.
{"step": "SiHCl3* → SiCl3* + H*", "covered_by": "Br*, 12 in the cell, or 8.8 a nm²", "face": "C54-TiSi₂(111)", "about": "Part of a network of reactions for the thermal atomic layer deposition of TiSi2 on itself. The slab was cut from the crystal at rev-vdW-DF2's lattice (a = 4.805, b = 8.267, c = 8.541 Å), and is 6.9 Å thick, with its lowest 42% of atoms held and Si outermost. In rev-vdW-DF2 it had the lowest surface energy of 26 endings of 9 low-index faces that aren't polar, each in its smallest cell, at chemical potentials midway between those of the film's equilibria with its two neighbouring solids. In rev-vdW-DF2's tests of this slab with Cl, CO and an adatom, a finer k-mesh than the energies' moved an energy of adsorption by up to 0.01 eV (1.1%), a wider cell (where the site was the same) by 0.006 eV (0.5%), and more held layers by 0.04 eV (3.5%), where the percentages are of those energies' mean size. The film is taken to be this form of the crystal, though it may grow in another, or be amorphous.", "method": "Plane-wave PAW DFT in our DFT code. rev-vdW-DF2 made the structures and vibrations, from starts that learned potentials proposed, and r²SCAN+rVV10, optB88-vdW and RPBE are single points on those structures. optB88-vdW is close kin to rev-vdW-DF2, so their agreement shows little. RPBE has no dispersion, so it binds large fragments too weakly, to the slab and to each other. A star marks what is adsorbed. Energies are electronic, with no zero-point energy unless they say so. PET-MAD ran with D3 dispersion. The slab is Ti24Si48, with its lowest 30 atoms held, in a cell of 1.36 nm² by 25 Å, with a dipole correction. Its k-mesh is 2×2 shifted for structures and 3×3 for energies, which are extrapolated from a Gaussian smearing of 0.2 eV. Each energy had a search for lower electronic states. rev-vdW-DF2's also tested for a magnet, and the other methods have spin only where it found one. In a bond or a structure the slab's atoms are marked (s) and the layer's (l), and z is from the slab's highest atom under the layer alone. Atoms count as bonded within 1.22 times the sum of their covalent radii plus 0.1 Å, and hollows of different stacking aren't told apart. Wavenumbers are with the slab held still, so by the reduced mass the stretch of a bond to one of its atoms is too low, by up to about half where that atom is much the lighter. The layer is held still too, so the stretch of a heavy atom's bond to one of its light atoms can be several times too low. The layer's copies are spectators, and whatever the equation names is added to them. Every structure has that same count, which stay whole on the slab but are arranged anew, and its energy is taken against the layer alone, as its own search arranged it, which needn't be the lowest way. What is added can squeeze the spectators into the rest of a small cell, which can cost more than on a wide face at this coverage. Only a metal atom that is added, bare or in a complex, may bond to spectators, and not if one of its ligands is their like. Any other bond to one counts as another species, and so as another step. Whether such a layer would form, or last at a process's temperature, isn't tested here. Each reactant and product is at its lowest found, in a cell of its own with the whole layer. But SiHCl3* was sought by landing the free molecule, so a lower form may lie behind a barrier. A path may pass through such a form, and the values still count from the given one.", "the_layer_alone_in_rev-vdW-DF2": {"copies_by_their_bonds": {"Br to 1 Si and 1 Ti": 5, "Br to 1 Si": 4, "Br to 1 Si and 2 Ti": 2, "Br to 2 Si and 1 Ti": 1}, "it_rebuilds_the_face": "It moves atoms of the slab by up to about 1.8 Å."}, "search": "The learned potential PET-MAD began 18 scans and 40 guesses with the bonds half made, tried tops in 112 further arrangements of the spectators, and refined the lowest. DFT tried 1 of its lowest paths, and a lower one may exist. Moves between sites, of the spectators too, are taken to be faster than the step.", "known_errors": ["Against 15 barriers of small molecules on Ru, Rh, Ir and NiAl, derived from measurements (three are those of functionals that match molecular beams, one of them RPBE), the mean absolute error was 0.41 eV (46% of the mean size) in rev-vdW-DF2, 0.50 (55%) in r²SCAN+rVV10, 0.35 (39%) in optB88-vdW and 0.16 (18%) in RPBE. On average rev-vdW-DF2 put the 7 from the gas 0.56 eV (77%) too low, the 5 splittings on the surface 0.29 eV (31%) too low and the 3 recombinations 0.28 eV (22%) too high. In rev-vdW-DF2, 29 differences between them of over 0.2 eV (0.87 on average) were 58% off, and 86% had the right sign. So rev-vdW-DF2 missed our pass mark (0.2 eV and 25%, with differences under 50% off and 85% right in sign). RPBE met it. Trends between faces are barely tested. No measured case had a halogen, a precursor or a large ligand, or was on Mo or a silicide.", "That check is of clean faces. Among spectators only two values were checked, water's binding among O on Ru and CO's barrier to burning among O on Rh (with 0.44 of a layer, against the measured 0.5), and the mean absolute error was 0.18 eV (20% of the mean size) in rev-vdW-DF2, 0.33 (37%) in r²SCAN+rVV10, 0.18 (21%) in optB88-vdW and 0.27 (30%) in RPBE. These are too few for a pass.", "A lower arrangement may exist. A fragment that is no step's reactant has seldom had such a start.", "Of 161 random states and tops on covered faces, a search twice as long from another seed found one lower by over 0.1 eV for 29 (18%), by 1.12 eV at most, and only a higher one for 25. It found one for 1 of the 2 that had none.", "In 14 random cases with no spin in the narrower cells, VASP's r²SCAN+rVV10 gave the saddles' heights over their two ends within 0.008 eV of this program's on average (1.0% of their mean size), and 0.04 eV at worst."], "outcome": "The top is a saddle that was converged on DFT's forces, with a negative curvature along its mode. DFT relaxations from its two sides gave the structures before and after it. Those could stop at 0.05 eV/Å, so either may be a shelf and no true minimum.", "top_above_the_reactants_eV": {"covered": {"rev-vdW-DF2": 1.59, "r²SCAN+rVV10": 1.85, "optB88-vdW": 1.67, "RPBE": 2.23, "range": "0.64 eV, 35% of their mean size (0.26 eV without RPBE)"}}, "top_above_the_free_molecule_eV": {"covered": {"r²SCAN+rVV10": 1.48, "optB88-vdW": 1.17, "RPBE": 2.42, "signs": "agree"}}, "rates": {"about": "By transition-state theory, at kT/h over the highest in free energy of the top and the two sides, with no tunnelling, diffusion or count of equivalent paths. Where two fragments meet, a constant is per site, and is to be multiplied by both coverages. The adsorbate's atoms vibrate harmonically on a rigid slab, with imaginary modes and those under 50 cm⁻¹ raised to that, which understates the entropy of what is loosely bound. They leave out the layer's own vibrations and the entropy of its arrangements. The products apart have no energy here, so no rise to them is counted.", "°C": [200, 300, 400], "forward": {"rev-vdW-DF2_zero_point_change_to_the_top_eV": -0.1, "rev-vdW-DF2_prefactor_over_the_top_at_300_°C_per_s": "8.7e+12", "log10_rate_constant_per_s": {"rev-vdW-DF2": [-3.1, -0.2, 1.8], "r²SCAN+rVV10": [-5.8, -2.5, -0.1], "optB88-vdW": [-3.9, -0.9, 1.2], "RPBE": [-9.8, -5.8, -2.9], "range": [6.7, 5.6, 4.7], "range_without_RPBE": [2.7, 2.3, 1.9]}}, "from_the_gas": {"about": "Of an ideal gas that is trapped at every collision, and then either leaves or takes this step, on 15 sites a nm². It assumes a free way to where the path begins, which may be a ready hole in the layer, so the real chance may be orders of magnitude lower.", "collisions_per_site_and_s_at_10_Pa": [6900.0, 6300.0, 5800.0], "log10_chance_per_collision_if_the_way_in_is_free": {"rev-vdW-DF2": [-15.7, -13.4, -11.6], "r²SCAN+rVV10": [-18.4, -15.5, -13.5], "optB88-vdW": [-15.1, -12.8, -11.2], "RPBE": [-28.4, -23.8, -20.6], "range": [13.3, 11.0, 9.4], "range_without_RPBE": [3.3, 2.7, 2.3]}}}, "in_rev-vdW-DF2": {"apart": {"SiHCl3*": "it lies clear of the slab", "H*": "H to 1 Si and 1 Ti"}, "along_the_path": {"before": {"eV_against_the_top_on_the_structures_mesh": -1.48, "parting_Si2–H3_Å": 1.48, "bonded": "it lies clear of the slab"}, "top": {"eV_against_the_top_on_the_structures_mesh": 0.0, "parting_Si2–H3_Å": 2.6, "bonded": "H to 1 Si"}, "after": {"eV_against_the_top_on_the_structures_mesh": -1.1, "parting_Si2–H3_Å": 3.02, "bonded": "Si to 1 Si; H to 1 Si and 1 Ti"}}, "at_the_top": {"bonds_to_the_slab_Å": {"H3–Si(s)": [1.55]}, "own_bonds_Å": {"Cl1–Si2": 2.09, "Si2–Cl4": 2.08, "Si2–Cl5": 2.08}, "bader_charge_e": -0.67, "bader_charges_e": {"Cl1": -0.7, "Si2": 2.01, "H3": -0.58, "Cl4": -0.7, "Cl5": -0.7}, "work_function_eV": {"the_layer_alone": 5.2, "with_it": 5.64}, "moment_of_the_cell_μB": 0.54, "wavenumbers_cm-1": "614i 27 33 42 54 64 70 152 165 218 391 500 516 586 1808", "to_the_nearest_spectators_Å": ["Si2–Br(l) 3.47", "Cl1–Br(l) 3.57", "Cl1–Br(l) 3.64"], "structure_Å": "Cl1 0.00 0.00 3.68; Si2 1.11 -1.71 3.21; H3 1.85 -1.29 0.76; Cl4 0.16 -3.22 4.29; Cl5 3.02 -1.50 4.00; Si(s) 1.25 -2.48 -0.03; Br(l) -0.82 -3.36 0.85; Br(l) 2.66 1.45 1.80; Br(l) -0.61 -0.04 0.09"}}, "notes": ["The clean face's top is no saddle.", "Where a top lies below the reactants or the products, the barrier is only the rise to the higher of those.", "In RPBE the reactant lies above the free molecule at this structure, so barriers and rates from that state mean little there."], "doubts": ["Some of these results are doubtful; see the notes after them."], "notes_on_the_results": {"doubts": ["SiHCl3*, with the layer, moves an atom of the slab by about 1.75 Å, so it doesn't simply lie on the face as that was cut.", "SiHCl3* on the clean face has a pose 0.34 eV lower in rev-vdW-DF2 that counts as broken, though its Si–H distance is only 2.05 Å, so its energy depends on where a bond is taken to end.", "In rev-vdW-DF2 3 of 5 starts of SiHCl3* on the clean face didn't stay as they were. The lowest of those became SiCl3* + H*, 0.34 eV below the given state, which may be short-lived.", "H*, with the layer, moves an atom of the slab by about 2.14 Å, so it doesn't simply lie on the face as that was cut.", "The top, with the layer, moves an atom of the slab by about 2.25 Å, so it doesn't simply lie on the face as that was cut.", "The layer itself may not last. In rev-vdW-DF2 a structure of it in which one of the slab's atoms left its site lay 0.65 eV lower, and was set aside."]}, "run_times": ["a search for a fragment's layers with the learned potential PET-MAD (96 atoms): 2,700 s on 16 vCPUs (AMD EPYC).", "anneals by molecular dynamics, and relaxations with a learned potential, and not DFT (84 atoms): 110 s on one shared H100.", "relaxations with a learned potential, and not DFT (84 atoms): 3 s on one shared H100.", "rev-vdW-DF2 relaxation of a slab in our DFT code, 5 runs (84 atoms): 79 to 126 s each on 16 vCPUs (AMD EPYC, Intel Xeon).", "rev-vdW-DF2 single point on a slab in our DFT code, with a search for lower electronic states, 4 runs (84 to 89 atoms): 20 to 1,210 s each on 16 vCPUs (AMD EPYC, Intel Xeon).", "a search for a fragment's poses with the learned potential PET-MAD (77 atoms): 491 s on 16 vCPUs (AMD EPYC).", "a search for a step's saddles with the learned potential PET-MAD, 2 runs (77 to 89 atoms): 1,302 to 1,520 s each on 16 vCPUs (AMD EPYC).", "a search for a fragment's poses among spectators with the learned potential PET-MAD (89 atoms): 874 s on 16 vCPUs (Intel Xeon).", "rev-vdW-DF2 search for a saddle and its ends in our DFT code, with the learned potential PET-MAD choosing the steps (89 atoms): 392 s on 16 vCPUs (AMD EPYC).", "r²SCAN+rVV10 single point on a slab in our DFT code, with a search for lower electronic states, 2 runs (84 to 89 atoms): 221 to 578 s each on 16 vCPUs (Intel Xeon).", "optB88-vdW single point on a slab in our DFT code, with a search for lower electronic states, 2 runs (84 to 89 atoms): 135 to 199 s each on 16 vCPUs (AMD EPYC, Intel Xeon).", "RPBE single point on a slab in our DFT code, with a search for lower electronic states, 2 runs (84 to 89 atoms): 41 to 158 s each on 16 vCPUs (AMD EPYC).", "rev-vdW-DF2 force constants of an adsorbate by finite differences in our DFT code (89 atoms): 523 s on 16 vCPUs (Intel Xeon)."]}